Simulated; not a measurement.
{"formula": "Zr6CoGa2", "space_group": "P-62m", "property": "dilute substitutional solute", "of": {"solute": "Ge"}, "method": {"name": "r²SCAN supercell, relaxed in a fixed cell and corrected for its strain", "program": "dft", "known_error": "In pure non-magnetic metals, plain r²SCAN missed 22 measured heats of solution by 0.13 eV on average and up to 0.5, 32 changes of volume by 0.6 Å³ and up to 3.8, with transition metals' the worst, and 18 bindings with a vacancy by 0.07 eV and up to 0.2, and all three heats at saturation were 0.3 to 0.7 eV too high; no compound was checked; no magnet was checked in this functional."}, "notes": ["One atom of Ge took the place of one of Ga or Co or Zr in a ferromagnetic supercell of 54 atoms that repeats every 10.3 Å, and the atoms were relaxed in the fixed cell. Each of four unlike sites was calculated.", "An element's sites are numbered in the order in which the structure lists them.", "The remaining notes are on the crystal's structure and ground state.", "r²SCAN puts the magnetic metals Cr, Fe and Co too low in energy beside many of their compounds, so one that has been made can seem unstable, most of all where that element is among its competing phases."], "caution": "The crystal's structure or ground state is in some doubt; see the notes after the results.", "values": {"replaces": "Ga", "heat_of_solution_from_its_element_eV": -2.25, "chemical_potential_of_the_replaced_atom_for_that_heat_from_its_element_eV": -1.59, "heat_of_solution_at_saturation_eV": 0.23, "change_of_volume_Å3_per_solute_atom": -1.3}, "structure": {"cell": {"a": 7.83, "c": 3.362}, "sites": [["Zr", "3f", 0.4049, 0, 0], ["Zr", "3g", 0.7523, 0, 0.5], ["Co", "1a", 0, 0, 0], ["Ga", "2d", "1/3", "2/3", 0.5]], "relaxed_in": "r²SCAN", "starting_structure": "a calculated one from the Materials Project"}, "ground_state": {"method": "r²SCAN", "program": "dft", "energy_above_hull_meV_per_atom": 11, "magnetic_order": "ferromagnetic", "kind_of_order_is_decided_in_this_method": false}, "notes_on_the_results": {"notes": ["Its heat of solution on Ga is −2.25 eV, counted from Ge (space group Fd-3m), so dissolving it gives off heat. That is for the growth of the host that favours the solute most, with a chemical potential, counted from the element at 0 K, of −1.59 eV for Ga, in equilibrium with elemental Zr and solid Zr₂Ga from the Materials Project. The heat would be −1.97 eV on Co, −0.33 eV on Zr2 and 0.66 eV on Zr1, in the growth that favours each. At saturation the heat on Ga is 0.23 eV, with chemical potentials, counted from the elements at 0 K, of −2.48 eV for Ge and −1.59 eV for Ga, in equilibrium with solid Zr₂Ga from the Materials Project and solid Zr₄GaGe (structure by analogy). That heat depends on how stable solid Zr₄GaGe really is, for which only a predicted structure was used. The higher the heat at saturation, the less dissolves.", "With the Ge on Ga, relaxing moves the nearest atoms: 9 Zr by 0.02 Å inwards; 2 Ga by 0.13 Å outwards. The Ge stays on the site, and as nearest neighbours has 9 Zr at 2.89 to 2.98 Å and 2 Ga at 3.49 Å. By the cell's stress and the host's bulk modulus, each atom of Ge would shrink the crystal by 1.3 Å³, or 7% of a mean atom's volume. The Ge has next to no moment. It changes the crystal's net moment by −1.35 μB.", "On Co the Ge would change the volume by +6.5 Å³, and has 9 Zr at 2.73 to 3.02 Å. On Zr2 it would change the volume by −8.8 Å³, and has 2 Co at 2.51 Å, 6 Zr at 3.12 to 3.16 Å and 2 Ga at 3.22 Å. On Zr1 it would change the volume by −6.9 Å³, and has 1 Co at 2.90 Å, 4 Ga at 2.98 Å and 8 Zr at 3.07 to 3.30 Å.", "No site between the atoms was calculated. Each cell was relaxed again after the Ge had been pushed 0.3 Å off its place, so that no symmetry could hold it. That gained no more than 0.02 eV. A lower form may still have been missed. Zero-point motion and the entropy of vibrations are left out.", "The remaining notes are on the crystal's structure and ground state.", "The magnetic order is undecided, since the lowest states are too close to rank with confidence. DFT often gives a metal weak moments that the real one lacks, so this one's may not be real."]}, "run_times": {"this_property": ["Choice of a supercell: 2 s on 16 vCPUs (AMD EPYC).", "r²SCAN single point, 7 runs: from 74 s (54 atoms, 175 k-points) to 26 min (54 atoms, 175 k-points, spin-polarised) on 16 vCPUs, summing to 76 min.", "r²SCAN relaxation in a fixed cell, 13 runs (54 atoms, 3×3×3 k-mesh): from 1.9 min (5 steps) to 9.7 min (spin-polarised, 7 steps) on 16 vCPUs (Intel Xeon), summing to 69 min.", "Together these used 39 vCPU-hours.", "Its runs, timed or not, include those on the perfect crystal, but not any shared ones behind its elements' energies and its competing phases."]}}